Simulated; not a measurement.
{"formula": "BaTiSi3O9", "space_group": "P-6c2", "property": "relaxed structure and ground state", "method": {"name": "r²SCAN+D3", "program": "dft", "in_general": "The crystal is relaxed with density functional theory in a plane-wave PAW code, using r²SCAN+D3, with spin. That is r²SCAN, a meta-GGA functional, with the D3(BJ) correction for dispersion forces. DFT starts from a learned potential's guess (PET-MAD or PET-OMat) where that lies near the starting structure, and from the starting structure too where the guess goes far. A few collinear magnetic orders are tried wherever a moment survives, and the relaxation keeps the starting symmetry unless such an order lowers it. All this is at 0 K, for perfectly ordered crystals, without zero-point energy, spin–orbit coupling or a Hubbard U. D3 adds an attraction between pairs of atoms, whose strength goes by their elements and their numbers of neighbours. It is used with Becke–Johnson damping and without its three-body term. D4 has one, but its pair terms differ too, since they depend on charges and have other fitted numbers. In the binding between layers, chains or molecules, that difference outweighed the triples in about half of 38 crystals that we compared. For some elements the pairs' strength can change abruptly with the number of neighbours, which put steps of up to 75 meV per atom in the energies of their measured crystals as we scaled the cells. Such steps turned up with Cr, Mn, Fe, Co, Ni, Ge, Mo, Tc, Ru, Pd, In, Sn, W, Re, Tl and Pb, though seldom with some of them."}, "values": {"volume_Å3_per_atom": 13.3, "density_g_per_cm3": 3.69, "formation_energy_eV_per_atom": -3.225, "band_gap_eV": 3.73, "least_direct_gap_eV": 3.76, "magnetic_order": "none"}, "structure": {"cell": {"a": 6.632, "c": 9.775}, "sites": [["Ba", "2a", 0, 0, 0], ["Ti", "2c", "1/3", "2/3", 0], ["Si", "6k", 0.4473, 0.0442, 0.25], ["O", "6k", 0.4116, 0.2725, 0.25], ["O", "12l", 0.0969, 0.4202, 0.1129]], "relaxed_in": "r²SCAN+D3", "starting_structure": "a measured one from the Crystallography Open Database", "before_relaxation": {"space_group": "P-6c2", "cell": {"a": 6.641, "c": 9.759}, "sites": [["Ba", "2a", 0, 0, 0], ["Ti", "2c", "1/3", "2/3", 0], ["Si", "6k", 0.4484, 0.0439, 0.25], ["O", "6k", 0.4132, 0.2726, 0.25], ["O", "12l", 0.0969, 0.4213, 0.1128]]}}, "measured": ["Measured at an unlisted temperature: a = 6.641 Å and c = 9.759 Å (Fischer, Zeitschrift für Kristallographie 129, 222, 1969; COD 9008168). The relaxed volume is 0.1% smaller. In the measured cell, the relaxed fractional coordinates put every atom within 0.01 Å of its measured place."], "notes_on_the_results": {"notes": ["Relaxed BaTiSi₃O₉: space group P-6c2, 28 atoms in the primitive cell, 13.30 Å³ per atom, 3.69 g/cm³", "Neighbours: Ba has 12 O (6 at 2.76 and 6 at 3.43 Å). Ti has 6 O at 1.95 Å [TiO₆ octahedron]. Si has 4 O (2 at 1.61, 1 at 1.64 and 1 at 1.65 Å) [SiO₄ tetrahedron, angles 106 to 113°]. O1 has 2 Si at 1.64 and 1.65 Å (132° apart) and 2 Ba at 3.43 Å. O2 has 1 Si at 1.61 Å, 1 Ti at 1.95 Å (Si–O–Ti 137°) and 1 Ba at 2.76 Å. The shortest Si–Si distance is 3.00 Å, Ti–Si 3.30 Å, Ba–Si 3.74 Å and Ba–Ti 3.83 Å.", "Formation energy: −3.225 eV per atom, from bcc Ba (space group Im-3m), ω-Ti (space group P6/mmm; r²SCAN+D3 puts this form 22 meV per atom lower than hcp Ti), Si (space group Fd-3m) and O₂ molecules.", "Magnetism: no moments survive from a start with parallel spins.", "Band gap (r²SCAN+D3): 3.73 eV, indirect, from M to Γ. The least direct gap is 3.76 eV, at M."]}, "run_times": {"this_calculation": ["r²SCAN+D3 single point, 2 runs (28 atoms): 22 s (144 k-points) and 23 s (48 k-points, spin-polarised) on 4 vCPUs (AMD EPYC).", "r²SCAN+D3 relaxation (28 atoms, 48 k-points, 5 steps): 10 s on 16 vCPUs (Intel Xeon).", "r²SCAN+D3 single point with band energies, 2 runs (28 atoms, 48 k-points): 10 s (bands at 19 k-points) and 11 s (bands at 48 k-points) on 16 vCPUs.", "s-dftd3, D3 dispersion energies at several volumes (28 atoms): 1 s on 4 vCPUs (AMD EPYC).", "Together these used 11 vCPU-minutes."]}}